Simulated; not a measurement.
{"formula": "Ti4Ni2In5", "space_group": "P2/m", "property": "magnetic moments under pressure", "method": {"name": "r²SCAN, from cells of slightly less and more volume with the shape and atoms relaxed, at 0 K", "program": "dft", "known_error": "In our tests of r²SCAN on three strongly magnetic metals, the net moment's fall with pressure was within 12% of the measured one in two of them, but three times too small in YFe₂, and in 29 crystals whose d ln m/d ln V was 1 or more, another meta-GGA found no magnetic order in half, and typically differed by a factor of two in the rest."}, "notes": ["The remaining notes are on the crystal's structure and ground state.", "r²SCAN can give a metal moments that are too large, or that the real one lacks, and can choose the wrong order."], "caution": "The crystal's structure or ground state is in some doubt; see the notes after the results.", "structure": {"cell": {"a": 7.276, "b": 3.08, "c": 8.872, "beta": 94.72}, "sites": [["Ti", "2m", 0.302, 0, 0.562], ["Ti", "2m", 0.307, 0, 0.1557], ["Ni", "2n", 0.4251, 0.5, 0.372], ["In", "1b", 0, 0.5, 0], ["In", "2n", 0.0397, 0.5, 0.3361], ["In", "2n", 0.3504, 0.5, 0.8583]], "relaxed_in": "r²SCAN", "starting_structure": "a calculated one, made by putting other elements into a structure from the Materials Project or the Crystallography Open Database and relaxing it with the learned potential PET-OMat"}, "values": {"log_moment_slope_with_log_volume": 2.27, "hydrostatic_bulk_modulus_GPa": 102}, "ground_state": {"method": "r²SCAN", "program": "dft", "energy_above_hull_meV_per_atom": 19, "magnetic_order": "ferrimagnetic"}, "notes_on_the_results": {"notes": ["With 2% less and more volume (steps of 0.02 in ln V), and the shape and atoms relaxed, in the same magnetic order, the pressure changes by +2.16 and −1.94 GPa, which is a bulk modulus of 102 GPa. Each 1% of volume changes a by 0.35%, b by 0.34% and c by 0.31%, and the angles too.", "The integral of the spin density's size, which is 0.21 μB per atom, changes by −4.37% when squeezed and by +4.71% when stretched, so d ln m/d ln V is 2.27. The net moment changes by −0.001 and −0.004 μB per formula unit.", "The remaining notes are on the crystal's structure and ground state.", "In its magnetic order, a distortion shifts atoms by up to 0.02 Å, which is averaged out in the structure that is given."]}, "run_times": {"this_property": ["r²SCAN relaxation in a fixed cell, 9 runs (11 atoms, 440 k-points, spin-polarised): from 60 s (2 steps) to 2.6 min (5 steps) on 16 vCPUs, summing to 18 min."]}}